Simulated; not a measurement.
{"formula": "C3H9Li2NO7S", "space_group": "P-1", "property": "Bader charges", "method": {"name": "r²SCAN+rVV10, with Bader's analysis of the density", "program": "our DFT code", "known_error": "In our tests on over 100 crystals, our DFT code's and VASP's mean charges of an element differed by 0.01 e in the median, and by about 0.3 e at most, in perchlorates, where our DFT code's match a calculation with all the electrons."}, "notes": ["Sites are numbered by element in the order of the structure's list, and are given only where an element's atoms differ by 0.05 e or more.", "A Bader charge is not an oxidation state: in a salt it's usually smaller, and in an alloy it also counts how the atoms share the space.", "Our own script averages the atoms' charges, and gives any maximum of the density on a bond between two like atoms of a non-metal or metalloid to those atoms.", "The remaining notes are on the crystal's structure and ground state.", "The gap in r²SCAN+rVV10 is typically 20 to 30% too narrow, by our tests."], "caution": "The crystal's structure or ground state is in some doubt; see the notes after the results.", "values": {"mean_charges_e": {"Li": 0.9, "C": 0.67, "O": -1.4, "N": -1.14, "H": 0.34, "S": 4.08}, "charges_of_unlike_sites_e": {"C1": 0.31, "C2": 1.73, "C3": -0.02, "O1": -1.32, "O2": -1.48, "O3": -1.28, "O4": -1.43, "O5": -1.46, "O6": -1.46, "O7": -1.35, "H1": 0.51, "H2": 0.63, "H3": 0.08, "H4": 0.5, "H5": 0.07, "H6": 0.49, "H7": 0.62, "H8": 0.05, "H9": 0.08}, "mean_basin_volumes_Å3": {"Li": 3.0, "C": 7.3, "O": 16.9, "N": 12.0, "H": 4.1, "S": 3.5}}, "structure": {"cell": {"a": 5.042, "b": 9.227, "c": 9.647, "alpha": 63.76, "beta": 82.8, "gamma": 86.25}, "sites": [["Li", "2i", 0.2289, 0.249, 0.1909], ["Li", "2i", 0.2389, 0.882, 0.9109], ["C", "2i", 0.258, 0.702, 0.4609], ["C", "2i", 0.2958, 0.8131, 0.6553], ["C", "2i", 0.4389, 0.733, 0.5585], ["O", "2i", 0.0518, 0.8487, 0.6428], ["O", "2i", 0.1362, 0.1697, 0.045], ["O", "2i", 0.221, 0.476, 0.1053], ["O", "2i", 0.1968, 0.3879, 0.7824], ["O", "2i", 0.2783, 0.1119, 0.8244], ["O", "2i", 0.4204, 0.7594, 0.0898], ["O", "2i", 0.4299, 0.8398, 0.7437], ["N", "2i", 0.1771, 0.8583, 0.3352], ["H", "2i", 0.0342, 0.8449, 0.2738], ["H", "2i", 0.0536, 0.5217, 0.1333], ["H", "2i", 0.0779, 0.6398, 0.5313], ["H", "2i", 0.0975, 0.9377, 0.3786], ["H", "2i", 0.3592, 0.631, 0.4046], ["H", "2i", 0.3422, 0.9098, 0.258], ["H", "2i", 0.352, 0.5524, 0.0976], ["H", "2i", 0.3919, 0.1916, 0.5142], ["H", "2i", 0.5227, 0.6187, 0.6388], ["S", "2i", 0.2963, 0.2302, 0.8896]], "relaxed_in": "r²SCAN+rVV10", "starting_structure": "a measured one from the Crystallography Open Database"}, "ground_state": {"method": "r²SCAN+rVV10", "program": "our DFT code", "energy_above_hull_meV_per_atom": 60, "magnetic_order": "none"}, "notes_on_the_results": {"notes": ["The remaining notes are on the crystal's structure and ground state.", "The crystal's relaxation moved far from the starting structure.", "Its volume ends 5% smaller than in the measured structure from which it began. The calculation leaves out thermal and zero-point expansion."]}, "run_times": {"this_property": ["Our DFT code, r²SCAN+rVV10 single point with Bader charges (46 atoms, 112 k-points): 32 s on 16 vCPUs (AMD EPYC)."]}}